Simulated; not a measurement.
{"formula": "Ge4SbTe5", "space_group": "Immm", "property": "optical response and colour of a metal", "method": {"name": "r²SCAN+rVV10", "program": "dft", "known_error": "In our tests on 21 metals, its reflectance near 633 nm missed the measured one by 4 percentage points in the median, but by 19 to 28 in copper, TiN and AuAl₂, and in an earlier test by 38 in VN."}, "notes": ["The spectrum is that of independent particles, without local fields or spin–orbit coupling. The free electrons' damping isn't calculated, but taken as 0.1 eV. The transitions between bands are smeared by 0.1 eV, and their lifetimes, which would smooth peaks and dips, are left out.", "A reflectance is a flat surface's at normal incidence, and the colour is that of its mirror reflection in daylight. They and ε are means over polarisations. The film is free-standing and has that mean ε, and the sunlight is AM1.5G. The sphere is far smaller than the wavelength, and a value for a range is a mean over photon energy.", "The lowest plasmon is taken as the first energy at which ε₁ rises through zero with an ε₂ under 2, or under 5 if that zero is sharp. The strongest peak of energy loss can lie far higher."], "values": {"unscreened_plasma_energy_of_free_electrons_eV": 4.37, "least_unscreened_plasma_energy_over_polarisations_eV": 4.27, "polarisation_of_plasmon_and_onset": "none, as they are those of the mean ε", "lowest_plasmon_eV": 5.73, "interband_onset_eV": null, "reflectance_percent": {"450 nm": 82, "550 nm": 80, "633 nm": 81, "650 nm": 81}, "permittivity_at_633_nm": {"ε1": -34, "ε2": 33}, "interband_ε2": {"0.5 eV": 100, "0.75 eV": 70, "1 eV": 63, "1.25 eV": 112, "1.5 eV": 84, "2 eV": 31, "3 eV": 8.7, "5 eV": 1.3}, "plasmonic_quality_−ε1/ε2_at_633_nm": 1.0, "colour_CIELAB": {"L*": 92, "a*": 1, "b*": -1, "C*": 2}, "sunlight_absorbed_by_an_opaque_piece_percent": 21, "daylight_through_a_10_nm_film_percent": 10, "width_of_hyperbolic_range_eV": 0.0, "absorption_of_a_small_sphere_in_water_um2_per_um3": {"400 to 700 nm": 5.9, "700 to 1350 nm": 1.5}, "mean_interband_ε2_from_800_to_2500_nm": 84}, "structure": {"cell": {"a": 4.187, "b": 5.997, "c": 21.494}, "sites": [["Ge", "4i", 0, 0, 0.202], ["Ge", "4i", 0, 0, 0.3975], ["Sb", "2a", 0, 0, 0], ["Te", "2d", 0.5, 0, 0.5], ["Te", "4j", 0.5, 0, 0.1067], ["Te", "4j", 0.5, 0, 0.3016]], "relaxed_in": "r²SCAN+rVV10", "starting_structure": "a calculated one from the Alexandria database"}, "ground_state": {"method": "r²SCAN+rVV10", "program": "dft", "energy_above_hull_meV_per_atom": 96, "magnetic_order": "none"}, "notes_on_the_results": {"notes": ["The free electrons' plasma energy is 4.37 eV (4.3 along a, 4.3 along b and 4.5 along c). The mean ε₁ first rises through zero at 0.79 eV, but with an ε₂ of 71 that is too damped to count as a plasmon. The lowest zero that is sharp, or has little loss, is the plasmon at 5.73 eV. By axis, the lowest plasmons are: 5.66 eV (a zero at 0.47 eV is too damped) along a, 5.75 eV (a zero at 0.75 eV is too damped) along b and 5.79 eV (a zero at 0.91 eV is too damped) along c.", "Up to 8 eV, the mean ε₂ of the transitions between bands has local peaks of 114 at 1.3 eV and 7.2 at 6.8 eV. It is already over 1 at 0.3 eV, the lowest energy that is looked at, so no onset is given. A clear window, in which it stays under 1 just above the plasmon, is looked for only where the plasmon lies under 5 eV.", "The absorption of a small sphere of it in water has no strong, clear peak between 0.5 and 5 eV, but rises to 400 μm² per μm³ by 5 eV. The sphere's plasmon needs ε₁ near −3.5 and a small ε₂.", "From 0.48 eV to 0.91 eV, ε₁ is negative for one polarisation and positive for another, and that is the widest of several such stretches. But to count as hyperbolic it has to be larger in size than ε₂ in both, and no such range is 0.05 eV wide. Within that stretch it comes nearest at 0.79 eV, where ε is 25 + 68i along a, 3.0 + 72i along b and −27 + 71i along c."]}, "run_times": {"this_property": ["r²SCAN+rVV10 single point with independent-particle optics (10 atoms, 288 k-points, 74 empty bands): 13 min on 16 vCPUs (AMD EPYC)."]}}